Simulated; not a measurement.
{"material": "amorphous C₅₆Si₄₄ at 2.537 g/cm³", "nominal_atomic_percent": {"C": 56.0, "Si": 44.0}, "how_its_cells_were_made": "Learned potentials (NEPs) cooled 6 melts of about 100 atoms (starting temperature 3700 to 4000 K) at 8.1 to 35 K/ps, at the stated density. Of several coolings of each, the amorphous one of lowest energy was annealed by the learned potential PET-MAD. The amorphous ones were 6 from the NEP fitted to PBEsol. VASP, in r²SCAN+rVV10 without spin, then relaxed each glass's atoms at 0 K. Springs hindered gas molecules from forming while it was hot. The density is an input. So fast a quench leaves far more dangling bonds than a real film has, and the composition may really crystallise or unmix.", "cells": 6, "density": {"method": "It's an input.", "g_per_cm3": 2.54}, "pressure": {"method": "The static pressure at that density, in r²SCAN+rVV10 by our DFT code.", "known_error": "It was within 1.5 GPa of VASP's in 19 films. It depends on the quench, and isn't a prediction of a deposited film's stress.", "caution": "Some of these results are doubtful; see the notes after them.", "gpa": -10.2, "notes_on_the_results": {"caution": ["At this density the quenched network is strongly stretched, so the values below aren't those of a film that is free of stress."]}}, "thermal_conductivity": {"method": "Calculated by the harmonic theory of Allen and Feldman, in r²SCAN+rVV10 without spin, by our plane-wave PAW DFT code. That relaxed each cell's atoms again at its volume, to 0.003 eV/Å, and found its force constants by perturbation theory, at 500 eV and the k-point (¼, ¼, ¼). They were interpolated to 4×4×4 wavevectors, with the long-ranged forces of the Born charges. Those forces are left out in cells 1, 2, 4, 5 and 6, where the filled and empty levels at that k-point, which may be a defect's, lie within 0.5 eV, and the levels there are smeared by 0.05 eV. A mode's diffusivity sums its couplings to the others by the heat flux, and we gave that sum's delta function a Gaussian's standard deviation of 1.7 meV, which is four spacings of the lower half of the modes. The modes have Bose–Einstein statistics, and the structure is frozen at every temperature. Anharmonicity, the long free paths of sound waves, any electrons' heat and a film's interfaces are left out.", "known_error": "It failed its check, and can read far too low. For 17 films of silicon nitride, silicon and carbon at room temperature, it gave a median 0.7 of the measured value, and 0.4 to 1.0 for eight in ten. It told them apart no better than one constant does. Hydrogenated silicon came out at a third of the measured value, and a bulk diamond-like carbon at under a tenth. Three carbon films read 0.8 to 1.5 at room temperature, and 0.4 to 0.9 at 100 K.", "numerical_tests": "In tests on ten networks' cells, more k-points moved the value at 300 K by 1% or less, and the Born charges' forces by up to 3%. Twice the atoms raised silicon's by 11%. VASP's force constants, with our own sum, agreed within about 1% in one cell.", "cautions": ["Some of these results are doubtful; see the notes after them."], "at_300_k_w_per_m_k": 1.21, "its_standard_error_over_the_cells": 0.01, "by_cell_at_300_k_w_per_m_k": {"1": 1.25, "2": 1.21, "3": 1.18, "4": 1.21, "5": 1.24, "6": 1.2}, "thermal_diffusivity_at_300_k_mm2_per_s": 0.614, "by_temperature_w_per_m_k": {"100 K": 0.505, "150 K": 0.789, "200 K": 0.987, "250 K": 1.12, "300 K": 1.21, "400 K": 1.32, "500 K": 1.38, "600 K": 1.42}, "notes_on_the_results": {"cautions": ["In every cell, halving or doubling the Gaussian changes the value at 300 K by 11 to 15%.", "In every cell, halving or doubling the Gaussian changes the value at 100 K by 23 to 31%."]}}, "minimum_thermal_conductivity": {"method": "Cahill and Pohl's formula, for comparison, with the speeds of sound from Voigt's averages of VASP's r²SCAN+rVV10 elastic constants. For those a learned potential proposed how the ions follow a strain.", "known_error": "For 17 films, the value at 300 K was a median 0.75 of the measured one, and 0.55 to 1.5 for eight in ten. It told them apart no better than one constant does.", "longitudinal_and_transverse_speeds_km_per_s": [9.92, 6.32], "at_300_k_w_per_m_k": 1.5, "at_high_temperature_w_per_m_k": 2.3}, "thermodynamics": {"method": "Our harmonic sums over the same r²SCAN+rVV10 modes of our DFT code, at constant volume.", "known_error": "They weren't checked against measurements. They leave out anharmonicity, expansion, the glass transition and the configurational entropy.", "heat_capacity_j_per_g_k": {"100 K": 0.171, "150 K": 0.35, "200 K": 0.519, "250 K": 0.663, "300 K": 0.779, "400 K": 0.944, "500 K": 1.05, "600 K": 1.11}, "vibrational_entropy_at_300_k_j_per_k_and_mole_of_atoms": 10.7, "zero_point_energy_mev_per_atom": 102.0}, "vibrations": {"method": "Our sums over the same harmonic r²SCAN+rVV10 modes and Allen–Feldman diffusivities of our DFT code, with the cells pooled. A participation ratio is 1 where all atoms share a mode's energy equally.", "known_error": "They weren't checked against measurements. In four cells of various glasses, VASP's wavenumbers agreed within about 5 cm⁻¹ (root mean square). So small a cell describes the lowest band poorly, and overstates a localised mode's participation ratio.", "columns": ["per cent of the modes", "their mean diffusivity in mm²/s", "per cent of the conductivity at 300 K", "their mean participation ratio at Γ", "per cent of the infrared intensity at Γ, by the Born charges of cell 3"], "by_wavenumber_per_cm": {"0 to 100": [0.5, 5.465, 8.0, 0.16, 0.0], "100 to 200": [5.7, 1.599, 23.7, 0.39, 0.2], "200 to 300": [13.5, 0.791, 25.8, 0.42, 1.0], "300 to 400": [15.6, 0.654, 22.2, 0.42, 2.6], "400 to 500": [12.6, 0.49, 11.7, 0.42, 4.1], "500 to 600": [12.3, 0.257, 5.1, 0.35, 10.3], "600 to 700": [11.4, 0.127, 1.9, 0.22, 26.2], "700 to 800": [10.6, 0.096, 1.0, 0.16, 24.2], "800 to 900": [9.6, 0.071, 0.6, 0.13, 12.3], "900 to 1000": [4.0, 0.034, 0.1, 0.06, 4.3], "1000 to 1100": [1.7, 0.01, 0.0, 0.04, 1.9], "1100 to 1200": [0.6, 0.004, 0.0, 0.03, 1.6], "1200 to 1300": [0.4, 0.005, 0.0, 0.03, 0.0], "1300 to 1400": [0.5, 0.005, 0.0, 0.03, 0.4], "1400 to 1500": [0.7, 0.001, 0.0, 0.02, 0.0], "1500 to 1600": [0.2, 0.0, 0.0, 0.03, 0.3], "1800 to 1900": [0.1, 0.022, 0.0, 0.02, 5.7], "1900 to 2000": [0.2, 0.011, 0.0, 0.02, 4.9]}}, "run_times": ["r²SCAN+rVV10 relaxation, perturbation theory and Allen–Feldman sums in our DFT code, 5 runs (100 atoms): 439 to 524 s each on 16 vCPUs (AMD EPYC).", "r²SCAN+rVV10 relaxation, perturbation theory with a field and Allen–Feldman sums in our DFT code (100 atoms): 659 s on 16 vCPUs (AMD EPYC)."]}